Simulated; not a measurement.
{"material": "amorphous Al₀.₆B₀.₄O₁.₅ on GaN", "family": "amorphous insulators on GaN and silicon carbide", "design": {"channel": "GaN", "host": "Al", "guest": "B", "share": 0.4, "nitrogen": 0}, "what": "one cell of amorphous Al₀.₆B₀.₄O₁.₅", "formula": "Al30B20O75", "method": "Quenched from the melt with the learned potential PET-MAD, which also gave the vibrations, and relaxed with its cell in r²SCAN (our DFT code). The gap with vibrations is from one snapshot, so its difference from the gap at rest is noisy. A gap is at Γ. It passes over one filled level for every 20 anions, and up to as many empty ones that are spread over fewer than ten atoms. The optical permittivity is from r²SCAN in VASP.", "check_against_measurements": {"summary": "Barriers for holes were compared with 18 photoemission values from three groups, mostly of simple oxides on GaN. A change of insulator within one group's values was 0.63 eV off, against 1.03 eV for predicting no change, but among the metal oxides alone it was hardly better than predicting no change. Barriers for electrons failed the same check (1.6 eV off, no better than no change), and oxynitrides, the interface's own dipole and the other properties are unchecked.", "properties": {"barrier for holes": {"bar": "missed, with an error in a change of 0.63 eV, where 0.5 was allowed and predicting no change gives 1.03", "least_change_taken_as_resolved": "0.65 eV"}}, "failed": {"barrier for electrons": "an error in a change of 1.63 eV, against a bar of 0.50 and 1.60 for predicting no change"}}, "known_limit": "Against 12 measured cases on GaN and SiC, ten of this method's conduction edges were within about 0.8 eV, as often high as low. MgO's was about 3 eV too low, and that of an oxide of Al and Ti 1.5 eV too high. So a change in the barrier for electrons between insulators was no better than predicting none.", "caveats": ["By our own rule, a cell is partly crystallised if its cations' strongest Bragg peak is over half a perfect crystal's. Glassy ones have 0.15 to 0.4 of it, and some lie between.", "The hybrid's gaps of these glasses can miss those of real films by about 2 eV either way. Silica's is 9.9 eV against a measured 8.9 (Afanas'ev and Stesmans, 2000), and MgO's barriers on GaN are 2.3 eV for holes and 0.1 for electrons, against a measured 1.2 and 2.8 (Supardan and colleagues, 2019)."], "quench_ps": 14.4, "partly_crystallised": false, "density_g_cm3": 2.555, "optical_permittivity_zz": 2.454, "gap_ev": {"r2scan": 5.074, "hse06": 6.236, "dielectric_dependent_pbe0": 8.613, "dielectric_dependent_pbe0_with_vibrations": 8.347}, "cations": {"Al": {"anions_around": 4.367, "median_bond_angstrom": 1.801}, "B": {"anions_around": 3.1, "median_bond_angstrom": 1.37}}, "largest_force_left_ev_angstrom": 0.025, "structure_from_learned_potential": {"lattice_angstrom": [[11.305, 0.0, 0.0], [0.0, 11.305, 0.0], [0.0, 0.0, 11.305]], "sites_fractional": [["Al", 0.7533, 0.7359, 0.2163], ["O", 0.2136, 0.1274, 0.2484], ["O", 0.0681, 0.7216, 0.8299], ["O", 0.2734, 0.3214, 0.4126], ["B", 0.9831, 0.6585, 0.566], ["Al", 0.2061, 0.1888, 0.3981], ["O", 0.242, 0.3596, 0.8862], ["B", 0.1598, 0.0195, 0.2002], ["B", 0.3361, 0.587, 0.4179], ["Al", 0.8643, 0.3672, 0.191], ["B", 0.2398, 0.5653, 0.0459], ["O", 0.6438, 0.9536, 0.6797], ["O", 0.8712, 0.054, 0.033], ["O", 0.6104, 0.0972, 0.1084], ["O", 0.1411, 0.3373, 0.6329], ["Al", 0.4347, 0.6675, 0.8774], ["Al", 0.3396, 0.1485, 0.1443], ["O", 0.3098, 0.559, 0.935], ["Al", 0.846, 0.6487, 0.7786], ["B", 0.3026, 0.4587, 0.8611], ["O", 0.2977, 0.7271, 0.773], ["B", 0.8006, 0.0198, 0.4948], ["O", 0.2774, 0.106, 0.5173], ["O", 0.0536, 0.2165, 0.4356], ["O", 0.8187, 0.8643, 0.172], ["O", 0.7013, 0.209, 0.9248], ["O", 0.1127, 0.5534, 0.0179], ["B", 0.9479, 0.688, 0.3473], ["O", 0.4619, 0.7868, 0.9843], ["O", 0.8752, 0.615, 0.9243], ["B", 0.7476, 0.3084, 0.982], ["O", 0.2771, 0.5445, 0.5148], ["O", 0.0967, 0.7177, 0.5743], ["Al", 0.3582, 0.9023, 0.2923], ["O", 0.3846, 0.4747, 0.7708], ["O", 0.788, 0.791, 0.7446], ["O", 0.4018, 0.7607, 0.232], ["O", 0.4681, 0.9212, 0.4144], ["O", 0.8636, 0.963, 0.5918], ["Al", 0.3584, 0.1602, 0.6441], ["B", 0.378, 0.4063, 0.1385], ["O", 0.712, 0.9675, 0.4409], ["O", 0.2605, 0.4514, 0.1153], ["B", 0.2789, 0.8516, 0.7601], ["Al", 0.1057, 0.4107, 0.0966], ["Al", 0.6092, 0.8585, 0.437], ["B", 0.9833, 0.9964, 0.5809], ["Al", 0.7184, 0.0659, 0.0021], ["Al", 0.9357, 0.9237, 0.1042], ["B", 0.3518, 0.0825, 0.8864], ["O", 0.6121, 0.7377, 0.5448], ["O", 0.6289, 0.1632, 0.6734], ["O", 0.0962, 0.2616, 0.045], ["O", 0.27, 0.6175, 0.3172], ["O", 0.8505, 0.2997, 0.0417], ["O", 0.5494, 0.5657, 0.9248], ["Al", 0.6458, 0.479, 0.8328], ["O", 0.8434, 0.1263, 0.4663], ["O", 0.7197, 0.4439, 0.2046], ["Al", 0.3566, 0.957, 0.5249], ["Al", 0.1789, 0.2168, 0.9116], ["O", 0.9149, 0.2123, 0.2238], ["O", 0.563, 0.3738, 0.7488], ["O", 0.9968, 0.4375, 0.1927], ["O", 0.0237, 0.0894, 0.6551], ["Al", 0.0105, 0.6637, 0.9698], ["Al", 0.9053, 0.2274, 0.374], ["O", 0.6409, 0.6637, 0.1244], ["Al", 0.5201, 0.7642, 0.1255], ["Al", 0.272, 0.3958, 0.5427], ["O", 0.0419, 0.7614, 0.3307], ["O", 0.0538, 0.9498, 0.5021], ["O", 0.6767, 0.5013, 0.4108], ["O", 0.4305, 0.035, 0.2044], ["B", 0.4507, 0.3859, 0.7191], ["O", 0.0172, 0.8205, 0.0175], ["B", 0.9716, 0.0803, 0.7881], ["O", 0.9978, 0.406, 0.7784], ["Al", 0.5395, 0.8899, 0.8843], ["Al", 0.074, 0.8695, 0.8783], ["O", 0.468, 0.4833, 0.1382], ["B", 0.5839, 0.0545, 0.6556], ["B", 0.7344, 0.4408, 0.3301], ["O", 0.2702, 0.6661, 0.1093], ["O", 0.0478, 0.1476, 0.8585], ["Al", 0.1597, 0.6673, 0.7168], ["O", 0.2176, 0.9113, 0.8465], ["Al", 0.648, 0.7351, 0.6941], ["Al", 0.0299, 0.2311, 0.5877], ["O", 0.3054, 0.8998, 0.6567], ["Al", 0.5993, 0.629, 0.428], ["O", 0.8712, 0.6505, 0.2646], ["Al", 0.7324, 0.2195, 0.7668], ["O", 0.3017, 0.1453, 0.7916], ["O", 0.9446, 0.6081, 0.6658], ["O", 0.2926, 0.1224, 0.9918], ["O", 0.7024, 0.5899, 0.7382], ["Al", 0.9669, 0.1709, 0.0831], ["O", 0.2269, 0.9246, 0.2011], ["O", 0.447, 0.0146, 0.8822], ["Al", 0.6091, 0.5145, 0.0801], ["O", 0.7891, 0.3669, 0.7807], ["O", 0.8439, 0.1082, 0.7761], ["O", 0.4529, 0.5985, 0.4179], ["O", 0.1682, 0.5171, 0.7266], ["B", 0.3105, 0.676, 0.2211], ["O", 0.6831, 0.4113, 0.9782], ["O", 0.3874, 0.3174, 0.6345], ["O", 0.2628, 0.8746, 0.421], ["Al", 0.1202, 0.8217, 0.4478], ["O", 0.5273, 0.7678, 0.7836], ["O", 0.6862, 0.9511, 0.9013], ["Al", 0.7904, 0.9476, 0.7576], ["O", 0.5801, 0.8987, 0.1617], ["O", 0.0511, 0.031, 0.1479], ["O", 0.9019, 0.3078, 0.6193], ["O", 0.9629, 0.9531, 0.8093], ["B", 0.1004, 0.4223, 0.7167], ["O", 0.4678, 0.0531, 0.6129], ["B", 0.8965, 0.3657, 0.7235], ["B", 0.5459, 0.0118, 0.1591], ["O", 0.8266, 0.3628, 0.3567], ["O", 0.6463, 0.7472, 0.3332], ["O", 0.3875, 0.2893, 0.1532], ["O", 0.9227, 0.6521, 0.4644]]}, "structure_after_r2scan": {"lattice_angstrom": [[11.114, 0.079, -0.163], [0.079, 11.428, 0.145], [-0.163, 0.145, 11.392]], "sites_fractional": [["Al", 0.7522, 0.7373, 0.2157], ["O", 0.2147, 0.1237, 0.2512], ["O", 0.0659, 0.7245, 0.8351], ["O", 0.2734, 0.3179, 0.409], ["B", 0.9836, 0.6596, 0.5691], ["Al", 0.204, 0.1882, 0.3967], ["O", 0.2375, 0.3582, 0.8899], ["B", 0.1601, 0.0191, 0.2019], ["B", 0.3366, 0.5862, 0.4167], ["Al", 0.8669, 0.3662, 0.1898], ["B", 0.2452, 0.5603, 0.0439], ["O", 0.6471, 0.9521, 0.6726], ["O", 0.8686, 0.0568, 0.0329], ["O", 0.6085, 0.0947, 0.1038], ["O", 0.1445, 0.3404, 0.6299], ["Al", 0.4324, 0.6713, 0.8755], ["Al", 0.3402, 0.1463, 0.1458], ["O", 0.3114, 0.5529, 0.9328], ["Al", 0.8475, 0.651, 0.7816], ["B", 0.3034, 0.4527, 0.8631], ["O", 0.296, 0.7238, 0.776], ["B", 0.8006, 0.0204, 0.4946], ["O", 0.2733, 0.1056, 0.5185], ["O", 0.0516, 0.2163, 0.4378], ["O", 0.8194, 0.8614, 0.1663], ["O", 0.6973, 0.213, 0.9236], ["O", 0.1148, 0.5548, 0.0192], ["B", 0.9474, 0.6887, 0.3522], ["O", 0.4575, 0.7858, 0.981], ["O", 0.8752, 0.616, 0.9278], ["B", 0.7464, 0.3089, 0.9802], ["O", 0.2771, 0.5382, 0.5088], ["O", 0.0963, 0.7208, 0.5785], ["Al", 0.3583, 0.9008, 0.2942], ["O", 0.3865, 0.4597, 0.7755], ["O", 0.7903, 0.7939, 0.7487], ["O", 0.4008, 0.7617, 0.2325], ["O", 0.4682, 0.9203, 0.4173], ["O", 0.8651, 0.967, 0.5952], ["Al", 0.3563, 0.1573, 0.6455], ["B", 0.384, 0.3996, 0.1377], ["O", 0.7185, 0.9629, 0.4352], ["O", 0.2646, 0.4472, 0.1143], ["B", 0.2768, 0.848, 0.7562], ["Al", 0.107, 0.4097, 0.0945], ["Al", 0.6132, 0.8581, 0.4365], ["B", 0.9858, 0.0015, 0.5871], ["Al", 0.7142, 0.0678, 0.9968], ["Al", 0.9353, 0.9248, 0.1023], ["B", 0.3516, 0.0847, 0.8885], ["O", 0.6176, 0.7381, 0.544], ["O", 0.6145, 0.1591, 0.6827], ["O", 0.0954, 0.2607, 0.0491], ["O", 0.2701, 0.6165, 0.3128], ["O", 0.8507, 0.2981, 0.0428], ["O", 0.5506, 0.5698, 0.9209], ["Al", 0.6459, 0.4833, 0.8306], ["O", 0.8357, 0.1289, 0.4666], ["O", 0.7231, 0.4476, 0.1986], ["Al", 0.3537, 0.9562, 0.5246], ["Al", 0.1734, 0.2193, 0.916], ["O", 0.9149, 0.2113, 0.2265], ["O", 0.5706, 0.3704, 0.7484], ["O", 1.0, 0.4359, 0.1902], ["O", 0.0235, 0.0944, 0.6586], ["Al", 0.0107, 0.6679, 0.9746], ["Al", 0.9014, 0.2258, 0.3745], ["O", 0.6382, 0.6639, 0.1252], ["Al", 0.5147, 0.7637, 0.1235], ["Al", 0.2734, 0.3915, 0.536], ["O", 0.0359, 0.7688, 0.3403], ["O", 0.057, 0.9544, 0.5115], ["O", 0.6784, 0.505, 0.401], ["O", 0.4333, 0.0312, 0.2057], ["B", 0.4531, 0.3771, 0.7202], ["O", 0.0193, 0.8232, 0.0184], ["B", 0.9662, 0.0863, 0.79], ["O", 0.0036, 0.403, 0.7759], ["Al", 0.5386, 0.8892, 0.8877], ["Al", 0.0744, 0.8711, 0.8793], ["O", 0.475, 0.4742, 0.1339], ["B", 0.5795, 0.0505, 0.6571], ["B", 0.7369, 0.4445, 0.3237], ["O", 0.2821, 0.6593, 0.1046], ["O", 0.0432, 0.1513, 0.8609], ["Al", 0.1522, 0.6659, 0.7236], ["O", 0.2176, 0.909, 0.8396], ["Al", 0.6474, 0.7438, 0.6946], ["Al", 0.0318, 0.2344, 0.588], ["O", 0.3012, 0.8902, 0.6509], ["Al", 0.6035, 0.6319, 0.4282], ["O", 0.8725, 0.6503, 0.2671], ["Al", 0.721, 0.2277, 0.7657], ["O", 0.3012, 0.1464, 0.7914], ["O", 0.9473, 0.6136, 0.6712], ["O", 0.2925, 0.1229, 0.9923], ["O", 0.7016, 0.5952, 0.7384], ["Al", 0.9638, 0.1712, 0.0871], ["O", 0.2283, 0.925, 0.1973], ["O", 0.4472, 0.0145, 0.8878], ["Al", 0.6128, 0.5165, 0.0763], ["O", 0.793, 0.3667, 0.7801], ["O", 0.837, 0.1136, 0.773], ["O", 0.4546, 0.6031, 0.4228], ["O", 0.1705, 0.5177, 0.7251], ["B", 0.3128, 0.6747, 0.2187], ["O", 0.6843, 0.4134, 0.9745], ["O", 0.3911, 0.3123, 0.6331], ["O", 0.2593, 0.879, 0.4185], ["Al", 0.118, 0.8276, 0.4552], ["O", 0.5269, 0.7744, 0.7837], ["O", 0.6858, 0.9536, 0.8984], ["Al", 0.7914, 0.9505, 0.7587], ["O", 0.5792, 0.8958, 0.1506], ["O", 0.0479, 0.0318, 0.1511], ["O", 0.9023, 0.3111, 0.6178], ["O", 0.96, 0.9591, 0.8129], ["B", 0.1052, 0.4226, 0.7139], ["O", 0.4613, 0.0454, 0.6157], ["B", 0.899, 0.3643, 0.7221], ["B", 0.5459, 0.0085, 0.1543], ["O", 0.8284, 0.3633, 0.3536], ["O", 0.6482, 0.7501, 0.333], ["O", 0.3915, 0.2834, 0.1562], ["O", 0.9237, 0.6459, 0.4669]]}, "run_times": ["r²SCAN and HSE06 on the channel's crystal in our DFT code (4 atoms): 11 s on 16 vCPUs (Intel Xeon).", "melt, quench and vibrations of the glass with PET-MAD, 6 runs (125 atoms): 1,230 to 2,895 s each on 4 vCPUs (AMD EPYC, Intel Xeon).", "r²SCAN relaxation of the glass in our DFT code, 6 runs (125 atoms): 151 to 278 s each on 16 vCPUs (AMD EPYC).", "levels of the glass in our DFT code, once with HSE06 and twice with dielectric-dependent PBE0, 6 runs (125 atoms): 172 to 465 s each on 16 vCPUs (AMD EPYC, Intel Xeon).", "melt and quench of the insulator on the channel with PET-MAD, 10 runs (307 atoms): 776 to 2,250 s each on 16 vCPUs (AMD EPYC, Intel Xeon).", "r²SCAN relaxation of the stack in our DFT code, 10 runs (397 atoms): 310 to 923 s each on 16 vCPUs (AMD EPYC)."]}